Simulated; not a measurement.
{"formula": "Y3CuGa3Sn2", "space_group": "P-62m", "property": "Bader charges", "method": {"name": "r²SCAN, with Bader's analysis of the density", "program": "our DFT code", "known_error": "In our tests on over 100 crystals, our DFT code's and VASP's mean charges of an element differed by 0.01 e in the median, and by about 0.3 e at most, in perchlorates, where our DFT code's match a calculation with all the electrons."}, "notes": ["A Bader charge is not an oxidation state: in a salt it's usually smaller, and in an alloy it also counts how the atoms share the space.", "Our own script averages the atoms' charges, and gives any maximum of the density on a bond between two like atoms of a non-metal or metalloid to those atoms.", "Electrons between the atoms, as in an electride, count as an atom's unless the density has a maximum there.", "The values leave out spin–orbit coupling."], "values": {"mean_charges_e": {"Y": 1.58, "Cu": -0.7, "Ga": -0.41, "Sn": -1.4}, "mean_basin_volumes_Å3": {"Y": 16.8, "Cu": 17.2, "Ga": 21.3, "Sn": 32.6}}, "structure": {"cell": {"a": 7.325, "c": 4.233}, "sites": [["Y", "3f", 0.3789, 0, 0], ["Cu", "1a", 0, 0, 0], ["Ga", "3g", 0.7768, 0, 0.5], ["Sn", "2d", "1/3", "2/3", 0.5]], "relaxed_in": "r²SCAN", "starting_structure": "a calculated one from the Alexandria database"}, "ground_state": {"method": "r²SCAN", "program": "our DFT code", "energy_above_hull_meV_per_atom": 109, "magnetic_order": "none"}, "run_times": {"this_property": ["Our DFT code, r²SCAN single point with Bader charges (9 atoms, 588 k-points): 26 s on 4 vCPUs (AMD EPYC)."]}}